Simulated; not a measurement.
{"material": "amorphous C₅₈H₄₂ at 2.461 g/cm³", "nominal_atomic_percent": {"C": 58.0, "H": 42.0}, "how_its_cells_were_made": "Learned potentials (NEPs) cooled 6 melts of about 143 atoms (starting temperature 4000 K) at 8.8 K/ps, at the stated density. Of several coolings of each, the amorphous one of lowest energy was annealed by the learned potential PET-MAD. The amorphous ones were 5 from NEP89. VASP, in r²SCAN+rVV10 without spin, then relaxed each glass's atoms at 0 K. Springs hindered gas molecules from forming while it was hot. The density is an input. So fast a quench leaves far more dangling bonds than a real film has, and the composition may really crystallise or unmix.", "remarks": ["Some of these results are doubtful; see the notes after them."], "cells": 5, "density": {"method": "It's an input.", "g_per_cm3": 2.46}, "pressure": {"method": "The static pressure at that density, in r²SCAN+rVV10 by our DFT code.", "known_error": "It was within 1.5 GPa of VASP's in 19 films. It depends on the quench, and isn't a prediction of a deposited film's stress.", "caution": "Some of these results are doubtful; see the notes after them.", "gpa": 29.5, "notes_on_the_results": {"caution": ["At this density the quenched network is strongly compressed, so the values below aren't those of a film that is free of stress."]}}, "thermal_conductivity": {"method": "Calculated by the harmonic theory of Allen and Feldman, in r²SCAN+rVV10 without spin, by our plane-wave PAW DFT code. That relaxed each cell's atoms again at its volume, to 0.003 eV/Å, and found its force constants by perturbation theory, at 500 eV and the k-point (¼, ¼, ¼). They were interpolated to 4×4×4 wavevectors. The long-ranged forces of the Born charges are left out in every cell, where the filled and empty levels at that k-point, which may be a defect's, lie within 0.5 eV, and the levels there are smeared by 0.05 eV. A mode's diffusivity sums its couplings to the others by the heat flux, and we gave that sum's delta function a Gaussian's standard deviation of 2.7 to 2.8 meV, which is four spacings of the lower half of the modes. The modes have Bose–Einstein statistics, and the structure is frozen at every temperature. Anharmonicity, the long free paths of sound waves, any electrons' heat and a film's interfaces are left out.", "known_error": "It failed its check, and can read far too low. For 17 films of silicon nitride, silicon and carbon at room temperature, it gave a median 0.7 of the measured value, and 0.4 to 1.0 for eight in ten. It told them apart no better than one constant does. Hydrogenated silicon came out at a third of the measured value, and a bulk diamond-like carbon at under a tenth. Three carbon films read 0.8 to 1.5 at room temperature, and 0.4 to 0.9 at 100 K.", "numerical_tests": "In tests on ten networks' cells, more k-points moved the value at 300 K by 1% or less, and the Born charges' forces by up to 3%. Twice the atoms raised silicon's by 11%. VASP's force constants, with our own sum, agreed within about 1% in one cell.", "cautions": ["Some of these results are doubtful; see the notes after them."], "at_300_k_w_per_m_k": 1.56, "its_standard_error_over_the_cells": 0.06, "by_cell_at_300_k_w_per_m_k": {"1": 1.41, "2": 1.69, "3": 1.51, "4": 1.47, "5": 1.7}, "thermal_diffusivity_at_300_k_mm2_per_s": 0.777, "by_temperature_w_per_m_k": {"100 K": 0.405, "150 K": 0.73, "200 K": 1.04, "250 K": 1.32, "300 K": 1.56, "400 K": 1.93, "500 K": 2.2, "600 K": 2.39}, "notes_on_the_results": {"cautions": ["In cells 1, 2 and 3, halving or doubling the Gaussian changes the value at 300 K by 11 to 13%.", "In every cell, halving or doubling the Gaussian changes the value at 100 K by 25 to 36%."]}}, "minimum_thermal_conductivity": {"method": "Cahill and Pohl's formula, for comparison, with the speeds of sound from Voigt's averages of VASP's r²SCAN+rVV10 elastic constants. For those a learned potential proposed how the ions follow a strain.", "known_error": "For 17 films, the value at 300 K was a median 0.75 of the measured one, and 0.55 to 1.5 for eight in ten. It told them apart no better than one constant does.", "longitudinal_and_transverse_speeds_km_per_s": [13.7, 7.82], "at_300_k_w_per_m_k": 2.1, "at_high_temperature_w_per_m_k": 5.6}, "thermodynamics": {"method": "Our harmonic sums over the same r²SCAN+rVV10 modes of our DFT code, at constant volume.", "known_error": "They weren't checked against measurements. They leave out anharmonicity, expansion, the glass transition and the configurational entropy.", "heat_capacity_j_per_g_k": {"100 K": 0.106, "150 K": 0.25, "200 K": 0.422, "250 K": 0.613, "300 K": 0.814, "400 K": 1.21, "500 K": 1.55, "600 K": 1.83}, "vibrational_entropy_at_300_k_j_per_k_and_mole_of_atoms": 3.31, "zero_point_energy_mev_per_atom": 244.0}, "vibrations": {"method": "Our sums over the same harmonic r²SCAN+rVV10 modes and Allen–Feldman diffusivities of our DFT code, with the cells pooled. A participation ratio is 1 where all atoms share a mode's energy equally.", "known_error": "They weren't checked against measurements. In four cells of various glasses, VASP's wavenumbers agreed within about 5 cm⁻¹ (root mean square). So small a cell describes the lowest band poorly, and overstates a localised mode's participation ratio.", "columns": ["per cent of the modes", "their mean diffusivity in mm²/s", "per cent of the conductivity at 300 K", "their mean participation ratio at Γ"], "by_wavenumber_per_cm": {"0 to 200": [1.4, 2.528, 17.8, 0.25], "200 to 400": [6.9, 1.057, 32.5, 0.35], "400 to 600": [10.1, 0.762, 26.0, 0.4], "600 to 800": [10.2, 0.6, 14.1, 0.37], "800 to 1000": [9.5, 0.402, 5.3, 0.35], "1000 to 1200": [13.0, 0.262, 2.7, 0.36], "1200 to 1400": [19.5, 0.172, 1.4, 0.33], "1400 to 1600": [13.1, 0.075, 0.2, 0.18], "1600 to 1800": [2.1, 0.016, 0.0, 0.03], "1800 to 2000": [0.1, 0.001, 0.0, 0.02], "2200 to 2400": [0.1, 0.0, 0.0, 0.01], "2800 to 3000": [0.6, 0.002, 0.0, 0.01], "3000 to 3200": [6.1, 0.004, 0.0, 0.01], "3200 to 3400": [6.3, 0.004, 0.0, 0.01], "3400 to 3600": [0.8, 0.003, 0.0, 0.01]}}, "notes_on_the_results": {"remarks": ["1 of the 6 melts ended with crystallites or stacked layers, and is left out."]}, "run_times": ["r²SCAN+rVV10 relaxation, perturbation theory and Allen–Feldman sums in our DFT code, 5 runs (142 to 143 atoms): 422 to 446 s each on 16 vCPUs (AMD EPYC)."]}